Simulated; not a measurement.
{"series": "Responses to fields and strains: GaN with 8 X on cation sites, in a cell of 48 formula units, as a film at +3% strain", "what_changes": "the element X", "about": "These values are gathered from the members' own records, and the series may have further members that aren't given here. A pair of members is compared in the methods that have both. The methods disagree on it if two put it in opposite orders, each by more than any stated margin, and it's otherwise too close to tell if one is within that margin. Signs are counted likewise. A percentage is null where the mean size is within the margin. Agreement between methods doesn't show that they're right.", "quantities": [{"quantity": "the wurtzite phase's static permittivity along c", "methods_and_checks": ["DFT, for one domain at 0 K, from structures that the learned potential PET-MAD proposed. Each functional has its own relaxations. Against measurements, the static permittivity of stress-free cells in r²SCAN+rVV10 had errors of +0 to +1% (2 values) in GaN."], "members": [{"member": "Sc", "r²SCAN+rVV10": 12.96, "r²SCAN": 12.97, "PBEsol": 13.76, "LDA": 13.34}, {"member": "B", "r²SCAN+rVV10": 11.09, "r²SCAN": 11.16, "PBEsol": 11.72, "LDA": 11.25}, {"member": "Y", "r²SCAN+rVV10": 13.66, "r²SCAN": 13.75, "PBEsol": 14.68, "LDA": 14.14}, {"member": "Gd", "r²SCAN+rVV10": 13.67, "r²SCAN": 13.76, "PBEsol": 14.67, "LDA": 14.14}, {"member": "La", "r²SCAN+rVV10": 14.84, "r²SCAN": 14.98, "PBEsol": 16.01, "LDA": 15.4}, {"member": "Lu", "r²SCAN+rVV10": 12.92, "r²SCAN": 12.95, "PBEsol": 13.75, "LDA": 13.26}, {"member": "In", "r²SCAN+rVV10": 11.7, "r²SCAN": 11.77, "PBEsol": 12.58, "LDA": 11.96}], "agreement": {"margin": 0.05, "all methods": {"on_each_member's_sign": {"agree": 7, "disagree": 0}, "on_each_pair's_order": {"agree": 19, "disagree": 0, "too_close_to_tell": 2}}, "r²SCAN against r²SCAN+rVV10": {"on_each_member's_sign": {"agree": 7, "disagree": 0}, "on_each_pair's_order": {"agree": 19, "disagree": 0, "too_close_to_tell": 2}, "mean_difference": 0.0714, "mean_absolute_difference_as_percent_of_the_mean_size": 0.6, "mean_absolute_difference_in_changes_between_members_as_percent_of_their_mean_size": 3.3}, "PBEsol against r²SCAN+rVV10": {"on_each_member's_sign": {"agree": 7, "disagree": 0}, "on_each_pair's_order": {"agree": 19, "disagree": 0, "too_close_to_tell": 2}, "mean_difference": 0.904, "mean_absolute_difference_as_percent_of_the_mean_size": 7.0, "mean_absolute_difference_in_changes_between_members_as_percent_of_their_mean_size": 14.0}, "LDA against r²SCAN+rVV10": {"on_each_member's_sign": {"agree": 7, "disagree": 0}, "on_each_pair's_order": {"agree": 19, "disagree": 0, "too_close_to_tell": 2}, "mean_difference": 0.379, "mean_absolute_difference_as_percent_of_the_mean_size": 2.9, "mean_absolute_difference_in_changes_between_members_as_percent_of_their_mean_size": 11.1}}}, {"quantity": "the wurtzite phase's e33, in C/m²", "methods_and_checks": ["DFT, for one domain at 0 K, from structures that the learned potential PET-MAD proposed. Each functional has its own relaxations. This quantity wasn't checked against measurements in GaN."], "members": [{"member": "Sc", "r²SCAN+rVV10": 1.91, "r²SCAN": 1.82, "PBEsol": 1.88, "LDA": 1.99}, {"member": "B", "r²SCAN+rVV10": 1.1, "r²SCAN": 1.03, "PBEsol": 1.1, "LDA": 1.17}, {"member": "Y", "r²SCAN+rVV10": 1.86, "r²SCAN": 1.8, "PBEsol": 1.91, "LDA": 1.98}, {"member": "Gd", "r²SCAN+rVV10": 1.71, "r²SCAN": 1.65, "PBEsol": 1.77, "LDA": 1.84}, {"member": "La", "r²SCAN+rVV10": 1.27, "r²SCAN": 1.21, "PBEsol": 1.35, "LDA": 1.39}, {"member": "Lu", "r²SCAN+rVV10": 1.92, "r²SCAN": 1.84, "PBEsol": 1.91, "LDA": 2.0}, {"member": "In", "r²SCAN+rVV10": 1.3, "r²SCAN": 1.23, "PBEsol": 1.23, "LDA": 1.29}], "agreement": {"margin": 0.015, "all methods": {"on_each_member's_sign": {"agree": 7, "disagree": 0}, "on_each_pair's_order": {"agree": 17, "disagree": 2, "too_close_to_tell": 2}}, "r²SCAN against r²SCAN+rVV10": {"on_each_member's_sign": {"agree": 7, "disagree": 0}, "on_each_pair's_order": {"agree": 20, "disagree": 0, "too_close_to_tell": 1}, "mean_difference": -0.07, "mean_absolute_difference_as_percent_of_the_mean_size": 4.4, "mean_absolute_difference_in_changes_between_members_as_percent_of_their_mean_size": 3.3}, "PBEsol against r²SCAN+rVV10": {"on_each_member's_sign": {"agree": 7, "disagree": 0}, "on_each_pair's_order": {"agree": 17, "disagree": 2, "too_close_to_tell": 2}, "mean_difference": 0.0114, "mean_absolute_difference_as_percent_of_the_mean_size": 2.7, "mean_absolute_difference_in_changes_between_members_as_percent_of_their_mean_size": 16.0}, "LDA against r²SCAN+rVV10": {"on_each_member's_sign": {"agree": 7, "disagree": 0}, "on_each_pair's_order": {"agree": 18, "disagree": 1, "too_close_to_tell": 2}, "mean_difference": 0.0843, "mean_absolute_difference_as_percent_of_the_mean_size": 5.5, "mean_absolute_difference_in_changes_between_members_as_percent_of_their_mean_size": 13.0}}}, {"quantity": "the wurtzite phase's d33 with its plane clamped, in pm/V", "methods_and_checks": ["DFT, for one domain at 0 K, from structures that the learned potential PET-MAD proposed. Each functional has its own relaxations. This quantity wasn't checked against measurements in GaN."], "members": [{"member": "Sc", "r²SCAN+rVV10": 7.7, "r²SCAN": 7.31, "PBEsol": 8.04, "LDA": 8.04}, {"member": "B", "r²SCAN+rVV10": 2.82, "r²SCAN": 2.68, "PBEsol": 2.97, "LDA": 2.96}, {"member": "Y", "r²SCAN+rVV10": 7.49, "r²SCAN": 7.32, "PBEsol": 8.33, "LDA": 8.04}, {"member": "Gd", "r²SCAN+rVV10": 6.72, "r²SCAN": 6.55, "PBEsol": 7.5, "LDA": 7.26}, {"member": "La", "r²SCAN+rVV10": 4.85, "r²SCAN": 4.69, "PBEsol": 5.52, "LDA": 5.31}, {"member": "Lu", "r²SCAN+rVV10": 7.8, "r²SCAN": 7.51, "PBEsol": 8.29, "LDA": 8.12}, {"member": "In", "r²SCAN+rVV10": 4.26, "r²SCAN": 4.07, "PBEsol": 4.26, "LDA": 4.17}], "agreement": {"margin": 0.05, "all methods": {"on_each_member's_sign": {"agree": 7, "disagree": 0}, "on_each_pair's_order": {"agree": 19, "disagree": 1, "too_close_to_tell": 1}}, "r²SCAN against r²SCAN+rVV10": {"on_each_member's_sign": {"agree": 7, "disagree": 0}, "on_each_pair's_order": {"agree": 20, "disagree": 0, "too_close_to_tell": 1}, "mean_difference": -0.216, "mean_absolute_difference_as_percent_of_the_mean_size": 3.6, "mean_absolute_difference_in_changes_between_members_as_percent_of_their_mean_size": 4.2}, "PBEsol against r²SCAN+rVV10": {"on_each_member's_sign": {"agree": 7, "disagree": 0}, "on_each_pair's_order": {"agree": 19, "disagree": 1, "too_close_to_tell": 1}, "mean_difference": 0.467, "mean_absolute_difference_as_percent_of_the_mean_size": 7.9, "mean_absolute_difference_in_changes_between_members_as_percent_of_their_mean_size": 16.8}, "LDA against r²SCAN+rVV10": {"on_each_member's_sign": {"agree": 7, "disagree": 0}, "on_each_pair's_order": {"agree": 20, "disagree": 0, "too_close_to_tell": 1}, "mean_difference": 0.323, "mean_absolute_difference_as_percent_of_the_mean_size": 5.9, "mean_absolute_difference_in_changes_between_members_as_percent_of_their_mean_size": 11.7}}}, {"quantity": "the wurtzite phase's thickness coupling kt², in %", "methods_and_checks": ["DFT, for one domain at 0 K, from structures that the learned potential PET-MAD proposed. Each functional has its own relaxations. This quantity wasn't checked against measurements in GaN."], "members": [{"member": "Sc", "r²SCAN+rVV10": 11.4, "r²SCAN": 10.4, "PBEsol": 11.1, "LDA": 11.9}, {"member": "B", "r²SCAN+rVV10": 3.1, "r²SCAN": 2.7, "PBEsol": 3.1, "LDA": 3.4}, {"member": "Y", "r²SCAN+rVV10": 10.3, "r²SCAN": 9.8, "PBEsol": 10.9, "LDA": 11.3}, {"member": "Gd", "r²SCAN+rVV10": 8.7, "r²SCAN": 8.2, "PBEsol": 9.3, "LDA": 9.6}, {"member": "La", "r²SCAN+rVV10": 4.5, "r²SCAN": 4.1, "PBEsol": 5.0, "LDA": 5.1}, {"member": "Lu", "r²SCAN+rVV10": 11.6, "r²SCAN": 10.8, "PBEsol": 11.5, "LDA": 12.1}, {"member": "In", "r²SCAN+rVV10": 5.1, "r²SCAN": 4.6, "PBEsol": 4.5, "LDA": 4.8}], "agreement": {"margin": 0.15, "all methods": {"on_each_member's_sign": {"agree": 7, "disagree": 0}, "on_each_pair's_order": {"agree": 20, "disagree": 1}}, "r²SCAN against r²SCAN+rVV10": {"on_each_member's_sign": {"agree": 7, "disagree": 0}, "on_each_pair's_order": {"agree": 21, "disagree": 0}, "mean_difference": -0.586, "mean_absolute_difference_as_percent_of_the_mean_size": 7.5, "mean_absolute_difference_in_changes_between_members_as_percent_of_their_mean_size": 5.8}, "PBEsol against r²SCAN+rVV10": {"on_each_member's_sign": {"agree": 7, "disagree": 0}, "on_each_pair's_order": {"agree": 20, "disagree": 1}, "mean_difference": 0.1, "mean_absolute_difference_as_percent_of_the_mean_size": 4.9, "mean_absolute_difference_in_changes_between_members_as_percent_of_their_mean_size": 13.5}, "LDA against r²SCAN+rVV10": {"on_each_member's_sign": {"agree": 7, "disagree": 0}, "on_each_pair's_order": {"agree": 20, "disagree": 1}, "mean_difference": 0.5, "mean_absolute_difference_as_percent_of_the_mean_size": 7.5, "mean_absolute_difference_in_changes_between_members_as_percent_of_their_mean_size": 11.7}}}, {"quantity": "the wurtzite phase's C33, in GPa", "methods_and_checks": ["DFT, for one domain at 0 K, from structures that the learned potential PET-MAD proposed. Each functional has its own relaxations. Against measurements, the stiffness of stress-free cells in r²SCAN+rVV10 had errors of −2 to +5% (5 values) in GaN."], "members": [{"member": "Sc", "r²SCAN+rVV10": 248.0, "r²SCAN": 249.0, "PBEsol": 234.0, "LDA": 248.0}, {"member": "B", "r²SCAN+rVV10": 389.0, "r²SCAN": 385.0, "PBEsol": 370.0, "LDA": 394.0}, {"member": "Y", "r²SCAN+rVV10": 248.0, "r²SCAN": 245.0, "PBEsol": 230.0, "LDA": 246.0}, {"member": "Gd", "r²SCAN+rVV10": 255.0, "r²SCAN": 252.0, "PBEsol": 237.0, "LDA": 254.0}, {"member": "La", "r²SCAN+rVV10": 262.0, "r²SCAN": 258.0, "PBEsol": 244.0, "LDA": 261.0}, {"member": "Lu", "r²SCAN+rVV10": 246.0, "r²SCAN": 245.0, "PBEsol": 231.0, "LDA": 246.0}, {"member": "In", "r²SCAN+rVV10": 304.0, "r²SCAN": 301.0, "PBEsol": 289.0, "LDA": 309.0}], "agreement": {"margin": 1.5, "all methods": {"on_each_member's_sign": {"agree": 7, "disagree": 0}, "on_each_pair's_order": {"agree": 19, "disagree": 0, "too_close_to_tell": 2}}, "r²SCAN against r²SCAN+rVV10": {"on_each_member's_sign": {"agree": 7, "disagree": 0}, "on_each_pair's_order": {"agree": 19, "disagree": 0, "too_close_to_tell": 2}, "mean_difference": -2.43, "mean_absolute_difference_as_percent_of_the_mean_size": 1.0, "mean_absolute_difference_in_changes_between_members_as_percent_of_their_mean_size": 3.8}, "PBEsol against r²SCAN+rVV10": {"on_each_member's_sign": {"agree": 7, "disagree": 0}, "on_each_pair's_order": {"agree": 19, "disagree": 0, "too_close_to_tell": 2}, "mean_difference": -16.7, "mean_absolute_difference_as_percent_of_the_mean_size": 6.0, "mean_absolute_difference_in_changes_between_members_as_percent_of_their_mean_size": 4.3}, "LDA against r²SCAN+rVV10": {"on_each_member's_sign": {"agree": 7, "disagree": 0}, "on_each_pair's_order": {"agree": 19, "disagree": 0, "too_close_to_tell": 2}, "mean_difference": 0.857, "mean_absolute_difference_as_percent_of_the_mean_size": 0.7, "mean_absolute_difference_in_changes_between_members_as_percent_of_their_mean_size": 6.1}}}]}